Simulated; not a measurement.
{"fragment": "chain-C6", "formula": "C6", "abbreviations": {"chain-C6": "a chain of bare carbon atoms, C6"}, "face": "tetragonal MoSi₂(112)", "about": "Part of a survey of atoms and small clusters of C, B, Si and P, some with N or O, which a precursor or co-reactant might leave in the thermal atomic layer deposition of MoSi2 on itself. The slab was cut from the crystal at rev-vdW-DF2's lattice (a = 3.215, c = 7.867 Å), and is 8.3 Å thick, with its lowest 57% of atoms held and Si outermost. In rev-vdW-DF2 it had the lowest surface energy of 19 endings of 9 low-index faces that aren't polar, each in its smallest cell, at chemical potentials midway between those of the film's equilibria with its two neighbouring solids. In rev-vdW-DF2's tests of this slab with Cl, CO and an adatom, a finer k-mesh than the energies' moved an energy of adsorption by up to 0.02 eV (1.8%), a wider cell (where the site was the same) by 0.03 eV (2.3%), and more held layers by 0.09 eV (7.4%), where the percentages are of those energies' mean size. Its outer atoms shift off their symmetric places, in patterns that lie within 0.02 eV a cell of one another. The film is taken to be this form of the crystal, though it may grow in another, or be amorphous.", "method": "Plane-wave PAW DFT. rev-vdW-DF2 made the structures and vibrations, from starts that learned potentials proposed, and r²SCAN+rVV10, optB88-vdW and RPBE are single points on those structures. optB88-vdW is close kin to rev-vdW-DF2, so their agreement shows little, and RPBE has no dispersion, so it binds large fragments too weakly. A star marks what is adsorbed. Each fragment is alone in its cell on a clean face, where a film that grows is crowded and rough. Energies are electronic, with no zero-point energy unless they say so. The slab is Mo24Si60, with its lowest 48 atoms held, in a cell of 1.24 nm² by 22.5 Å, with a dipole correction. Its k-mesh is 2×2 shifted for structures and 3×3 for energies, which are extrapolated from a Gaussian smearing of 0.2 eV. Each energy had a search for lower electronic states. rev-vdW-DF2's also tested for a magnet, and the other methods have spin only where it found one. Free molecules and solids were relaxed in rev-vdW-DF2 too, in cells and meshes of their own, and each method has one cutoff for them and the slab. Atoms count as bonded within 1.22 times the sum of their covalent radii plus 0.1 Å, and hollows of different stacking aren't told apart. Wavenumbers are with the slab held still, so by the reduced mass the stretch of a bond to one of its atoms is too low, by up to about half where that atom is much the lighter.", "search": "The learned potential PET-MAD relaxed 112 starts, which were made by docking it at random sites. It then tried 96 changes to the lowest. Another learned potential relaxed 144 more starts. DFT relaxed 2 of the proposed structures.", "known_errors": ["Against 9 binding energies of H, O and small molecules on Ru, Rh and Ir, derived from measurements, the mean absolute error was 0.33 eV (29% of the mean size) in rev-vdW-DF2, 0.49 (43%) in r²SCAN+rVV10, 0.33 (29%) in optB88-vdW and 0.29 (25%) in RPBE. In rev-vdW-DF2, all of them were too strong. RPBE's error is mostly that of NH₃ and two alkanes, which it binds too weakly or not at all. In rev-vdW-DF2, 7 differences between them of over 0.2 eV (0.61 on average) were 25% off, and 100% had the right sign. So rev-vdW-DF2 missed our pass mark (0.2 eV and 25%, with differences under 50% off and 85% right in sign). Trends between faces are barely tested. No measured case had a halogen, a precursor or a large ligand, or was on Mo or a compound.", "No measured case had B, Si, P, a bare cluster or a C–C scission, and the error in an energy of formation grows with each atom.", "A random 75 early fragments were searched again, about three times as hard and from another seed. In rev-vdW-DF2 that found a state over 0.1 eV lower (3% of a mean formation energy) in 6 of them, by at most 0.8 eV. The larger ones among them had had about 50 to 65 starts on PET-MAD, where later ones have 112."], "first_starts_that_became_something_else_on_PET-MAD": {"cyclo[C(C)C(CC)C]*": 1}, "formation_energy_eV": {"reaction": "6 CH4(g) → chain-C6* + 12 H2(g)", "rev-vdW-DF2": 9.84, "r²SCAN+rVV10": 11.02, "optB88-vdW": 9.82, "RPBE": 11.87, "range": "2.05 eV, 19% of their mean size (1.20 eV without RPBE)", "signs": "agree"}, "formation_energy_per_atom_eV": {"rev-vdW-DF2": 1.64, "r²SCAN+rVV10": 1.84, "optB88-vdW": 1.64, "RPBE": 1.98}, "in_rev-vdW-DF2": {"bonded": "C to 1 Mo and 2 Si; C to 1 Mo and 1 Si (×3); C to 1 Si; C to 2 Si", "bonds_to_the_slab_Å": {"C1–Si(s)": [1.83, 1.95], "C1–Mo(s)": [2.25], "C2–Si(s)": [1.91], "C2–Mo(s)": [2.23], "C3–Si(s)": [1.93], "C3–Mo(s)": [2.22], "C4–Si(s)": [1.91], "C4–Mo(s)": [2.33], "C5–Si(s)": [1.88], "C6–Si(s)": [1.85, 1.88]}, "own_bonds_Å": {"C1–C2": 1.45, "C2–C3": 1.45, "C3–C4": 1.47, "C4–C5": 1.45, "C5–C6": 1.4}, "bader_charge_e": -5.86, "bader_charges_e": {"C1": -1.51, "C2": -0.74, "C3": -0.72, "C4": -0.75, "C5": -0.69, "C6": -1.47}, "work_function_eV": {"clean": 4.58, "with_it": 4.57}, "d_band_centre_of_the_bonded_atoms_when_clean_eV": -0.28, "largest_move_of_a_slab_atom_Å": 0.66, "poses_and_their_eV_above_it_on_the_structures_mesh": [["C to 1 Mo and 2 Si; C to 1 Mo and 1 Si (×3); C to 1 Si; C to 2 Si", 0.0], ["C to 1 Mo and 2 Si (×2); C to 1 Mo and 1 Si (×3); C to 2 Si", 0.52]], "structure_Å": "C1 0.00 0.00 0.10; C2 1.05 0.88 0.58; C3 2.35 0.34 0.92; C4 2.65 -1.10 0.85; C5 1.72 -2.22 0.92; C6 1.95 -3.60 0.82; Si(s) -0.66 0.66 -1.61; Mo(s) 1.84 -0.25 -1.16; Si(s) 0.02 -1.83 0.25; Si(s) 0.87 2.58 -0.28; Si(s) 3.90 1.16 0.13; Si(s) 4.25 -1.22 -0.18; Si(s) 0.71 -4.51 -0.21; Si(s) 3.34 -4.63 0.09"}, "run_times": ["a search for a fragment's poses with the learned potential PET-MAD (90 atoms): 874 s on 16 vCPUs (Intel Xeon).", "relaxations with a learned potential, and not DFT (90 atoms): 21 s on one shared H100.", "rev-vdW-DF2 relaxation of a slab, 3 runs (84 to 90 atoms): 23 to 70 s each on 16 vCPUs (AMD EPYC, Intel Xeon).", "rev-vdW-DF2 single point on a slab, with a search for lower electronic states, 3 runs (84 to 90 atoms): 14 to 533 s each on 16 vCPUs (AMD EPYC, Intel Xeon).", "r²SCAN+rVV10 single point on a slab, with a search for lower electronic states, 2 runs (84 to 90 atoms): 67 to 121 s each on 16 vCPUs (AMD EPYC).", "optB88-vdW single point on a slab, with a search for lower electronic states, 2 runs (84 to 90 atoms): 28 to 36 s each on 16 vCPUs (AMD EPYC).", "RPBE single point on a slab, with a search for lower electronic states, 2 runs (84 to 90 atoms): 15 to 26 s each on 16 vCPUs (AMD EPYC).", "rev-vdW-DF2 force constants of an adsorbate by finite differences in the DFT code (90 atoms): 597 s on 16 vCPUs (AMD EPYC)."]}